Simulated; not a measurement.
{"material": "amorphous SiO₂/largely crystalline HfO₂ with an oxide layer of 50% Ta and 50% Zr, at 10.9×10¹⁴ cations/cm²", "family": "thinner and thicker dipole layers between amorphous silica and largely crystalline hafnia", "design": {"dopant": "Ta", "codopant": "Zr", "share": 50, "cations": 12}, "added_cations_1e14_per_cm2": {"Ta": 5.44, "Zr": 5.44}, "method": "Learned potentials made this structure. NEP89 quenched the two films, and PET-MAD relaxed them, and then, with every mass set to 25 u, melted the middle of the stack at 5000 K, held it at 3200 K for 4.5 ps, cooled it to 1400 K in 9 ps and then to 100 K, and relaxed it. r²SCAN at 500 eV (PAW, Γ point, dipole correction) then relaxed it for up to 12 steps, towards 0.12 eV/Å. Atoms tagged 0 stayed where the potentials put them, and those tagged 2 moved as one body. The undoped stacks' and crystalline oxides' values were calculated beforehand in the DFT code, with the same PAW files. A threshold shift is the vacuum step of a blank, which is the same stack with a layer of HfO₂, less this stack's. The blank's layer has as many cations as this one. What HSE06 adds to the blank is taken from a blank with eight. No cell was tested for whether bonds still join the silica to the hafnia.", "check_against_measurements": "At this dose the method failed its check. With La, Al and Y, mean shifts from the blank were 0.37 V off, where predicting no shift gives 0.29, though the three came out in the measured order. From the stack with no layer, which wasn't the check's zero, they were 0.20 V off. The measured values were interpolated or scaled from other doses, and the other elements and quantities are unchecked at this one. Measured with Ta alone, in other stacks: about +0.1 V from a cap of unknown dose (Sato et al., VLSI Symposium 2008). No measured shift was compared for Zr.", "limits": "There is no silicon channel, gate metal or fixed charge, and the layer was put at the interface by hand. The potentials have no explicit long-range electrostatics. PET-MAD's energies favour large dipoles more than r²SCAN's do, so it probably exaggerates differences between layers. The slab's free faces can set its gap. The melt's height is fixed by an assumed volume for each oxide, which the added thickness mostly repeats.", "note": "This is one small glass. Its step scatters from glass to glass by 0.6 to 1.2 V, depending on the layer, so only the mean of many is a prediction. A state's shares are as the DFT code divides it among the atoms, and another division would give other shares.", "zero_of_the_shifts": "The blank only adds HfO₂ to HfO₂, which should shift nothing, yet its vacuum step lies 0.41 ± 0.05 V from that of the stack with no layer, for an unknown cause. So the zero of these shifts is unsure by about that much, and those from the blank were mostly more negative than the measured ones. This layer's mean shift is negative from the blank and positive from the stack with no layer, so the calculation doesn't show which way it moves a threshold.", "threshold_shift_of_all_cells_V": {"mean": -0.177, "standard_error": 0.065, "cells": 128, "mean_from_the_stack_with_no_layer": 0.232}, "r2SCAN": {"vacuum_step_hafnia_less_silica_eV": -1.759, "slab_gap_eV": 3.166, "highest_filled_state_shares": {"O": 0.93, "Si": 0.07, "Hf": 0.0, "Ta": 0.0, "Zr": 0.0}, "lowest_empty_state_shares": {"O": 0.35, "Si": 0.0, "Hf": 0.03, "Ta": 0.44, "Zr": 0.18}, "threshold_shift_V": 0.322, "largest_force_left_eV_per_angstrom": 0.122, "dopants": {"Ta": {"effective_coordination_number": 4.65, "oxygen_bond_angstrom": 1.921, "share_of_its_oxygens_on_Si": 0.33, "share_of_its_oxygens_on_Hf": 0.21}, "Zr": {"effective_coordination_number": 5.27, "oxygen_bond_angstrom": 2.083, "share_of_its_oxygens_on_Si": 0.08, "share_of_its_oxygens_on_Hf": 0.5}}, "Si_O_Si_bridges": 42, "oxygens_on_one_Si": 11, "O_O_bonds": 0}, "structure_from_the_learned_potentials": {"cell_angstrom": [10.5, 10.5, 31.0], "elements": "O O O O Si O Si O O O O O Si O O Si Si Si O Si Si O O O Si O Si O O Si O O O Si O O O O O Si Si O O Si O O O O O Si Si O O O O O O Si Si O Si O O O Si Si O O Si O O Si O Hf Hf O O O O O O O O O O O O Hf O O Hf Hf O O O Hf Hf O O Hf O Hf Hf O Hf Hf Hf Hf O O Hf O Hf O O O O O O O O O O Hf O O O O Hf Hf Hf Hf O O O O Hf O Hf O O Hf O O Ta O O O Ta O O O O O O Ta Ta O O O O O O O Ta Ta O O O O O O O O O Zr Zr Zr Zr O O Zr Zr", "tags": "010011110010000101000110111100010010000011101100100010111111000110101101212112222211122112221222111211121121112222121111211121222112122222212111111111111111111111111111111111111111111", "positions_angstrom": [[7.958, 3.794, 7.742], [6.284, 8.963, 10.182], [5.118, 6.359, 5.442], [9.864, 5.05, 6.191], [3.054, 9.368, 9.73], [0.824, 2.995, 9.948], [4.403, 3.767, 10.384], [6.715, 0.906, 11.537], [9.252, 0.925, 7.893], [0.346, 1.408, 5.76], [8.838, 4.743, 13.655], [6.62, 9.999, 7.756], [1.799, 3.466, 8.704], [5.679, 4.941, 7.531], [5.818, 0.955, 5.583], [9.983, 1.242, 13.516], [1.825, 1.175, 6.438], [6.25, 9.812, 11.583], [1.164, 7.209, 6.649], [4.845, 2.131, 6.134], [5.746, 4.946, 5.898], [5.919, 3.743, 9.755], [7.325, 3.648, 11.859], [1.703, 10.051, 6.443], [0.025, 1.777, 10.646], [2.581, 10.274, 10.975], [8.36, 7.724, 12.261], [7.468, 6.355, 12.198], [5.318, 7.782, 7.771], [0.31, 5.913, 7.223], [3.46, 8.271, 6.097], [3.796, 5.23, 10.803], [8.858, 8.914, 8.922], [5.643, 9.071, 8.705], [3.487, 7.962, 10.419], [2.117, 8.838, 8.522], [7.311, 4.863, 5.433], [4.976, 3.59, 5.382], [1.847, 2.175, 7.726], [2.095, 8.552, 6.924], [9.98, 6.481, 9.997], [0.403, 1.538, 12.201], [8.904, 2.009, 10.598], [9.296, 1.217, 6.264], [9.218, 7.719, 13.679], [3.324, 3.479, 9.207], [4.357, 10.012, 9.023], [9.771, 6.56, 8.248], [9.407, 7.647, 11.02], [6.4, 3.652, 8.215], [5.002, 7.804, 6.171], [8.697, 2.614, 5.688], [1.107, 6.435, 10.239], [8.28, 0.032, 5.714], [4.378, 2.896, 11.711], [8.555, 1.962, 13.234], [4.091, 6.848, 12.778], [9.537, 10.258, 8.928], [7.797, 2.093, 11.797], [7.167, 9.687, 21.135], [6.719, 10.214, 6.118], [3.318, 1.574, 5.86], [5.481, 2.404, 7.644], [9.477, 10.232, 13.742], [9.411, 8.964, 14.712], [8.514, 4.124, 6.245], [0.189, 0.332, 9.886], [6.064, 8.851, 5.494], [8.273, 4.943, 12.088], [7.427, 9.029, 12.375], [1.253, 4.799, 7.955], [3.186, 10.075, 12.531], [6.465, 2.486, 23.795], [9.219, 9.562, 21.425], [7.93, 2.484, 25.187], [2.973, 7.791, 18.327], [5.919, 2.356, 20.378], [1.212, 5.986, 23.798], [1.212, 9.491, 23.794], [1.214, 2.49, 23.804], [9.188, 9.5, 23.597], [3.976, 7.74, 25.554], [2.675, 5.501, 19.7], [2.724, 10.055, 20.21], [5.177, 9.28, 19.706], [6.782, 4.232, 25.617], [3.939, 9.501, 23.598], [9.049, 2.256, 18.169], [8.044, 3.689, 19.088], [3.974, 4.238, 25.564], [5.352, 7.735, 24.088], [7.934, 5.983, 25.186], [5.242, 4.326, 21.791], [1.537, 7.739, 25.607], [9.19, 2.487, 23.605], [5.346, 0.737, 24.087], [4.108, 2.577, 21.537], [2.691, 7.659, 21.314], [5.221, 6.223, 19.737], [0.096, 0.739, 24.089], [0.074, 0.577, 21.847], [3.992, 9.3, 21.477], [9.264, 9.226, 18.14], [6.787, 7.734, 25.613], [3.814, 5.981, 21.431], [6.44, 0.549, 19.619], [7.934, 9.488, 25.184], [1.103, 0.782, 20.078], [4.764, 0.683, 21.926], [0.139, 9.407, 19.855], [2.684, 5.986, 25.184], [6.461, 9.486, 23.798], [2.683, 2.488, 25.192], [9.222, 4.238, 25.561], [8.384, 8.964, 15.988], [1.53, 0.736, 25.616], [7.456, 5.822, 20.908], [2.711, 4.285, 21.869], [10.356, 7.808, 22.027], [10.406, 4.365, 21.908], [9.221, 0.736, 25.562], [6.278, 7.606, 14.552], [2.481, 2.274, 20.436], [9.375, 6.119, 21.439], [6.779, 0.737, 25.613], [0.094, 7.848, 17.925], [3.972, 0.739, 25.56], [1.534, 4.24, 25.618], [0.099, 7.739, 24.085], [1.251, 4.105, 20.457], [6.666, 7.79, 20.268], [0.098, 4.236, 24.093], [8.684, 7.866, 20.304], [9.189, 5.989, 23.601], [9.226, 7.74, 25.554], [3.942, 5.984, 23.601], [2.683, 9.491, 25.182], [3.939, 2.491, 23.606], [5.346, 4.233, 24.092], [0.212, 5.881, 19.913], [6.463, 5.982, 23.802], [6.398, 4.342, 19.934], [5.272, 7.662, 21.926], [1.904, 2.294, 16.706], [1.276, 0.636, 16.305], [4.757, 2.108, 15.381], [5.146, 4.088, 18.279], [5.328, 6.438, 16.619], [1.492, 7.394, 14.45], [2.585, 4.852, 17.015], [2.301, 3.782, 14.119], [5.286, 9.111, 16.81], [0.44, 8.862, 15.298], [2.34, 8.867, 13.235], [8.631, 0.433, 19.542], [6.614, 7.902, 16.433], [2.705, 6.584, 11.38], [5.046, 4.644, 14.206], [4.752, 0.989, 18.32], [0.178, 2.55, 19.386], [7.994, 6.238, 16.32], [0.322, 1.668, 14.814], [3.098, 0.951, 13.34], [2.827, 10.13, 16.083], [4.781, 6.423, 14.417], [8.5, 4.673, 15.556], [1.445, 6.428, 12.842], [7.346, 8.342, 18.282], [7.178, 1.399, 17.814], [1.687, 0.187, 18.165], [0.54, 5.956, 15.291], [7.15, 3.546, 16.005], [9.909, 0.474, 17.17], [9.292, 5.15, 10.79], [4.803, 9.74, 12.296], [3.89, 5.882, 17.985], [1.318, 4.055, 15.768], [3.634, 9.81, 17.961], [1.281, 7.611, 19.514], [3.112, 6.988, 15.282], [9.79, 3.675, 16.614], [3.906, 2.763, 13.668], [5.588, 2.48, 17.041]]}, "structure_after_r2SCAN": {"cell_angstrom": [10.5, 10.5, 31.0], "elements": "O O O O Si O Si O O O O O Si O O Si Si Si O Si Si O O O Si O Si O O Si O O O Si O O O O O Si Si O O Si O O O O O Si Si O O O O O O Si Si O Si O O O Si Si O O Si O O Si O Hf Hf O O O O O O O O O O O O Hf O O Hf Hf O O O Hf Hf O O Hf O Hf Hf O Hf Hf Hf Hf O O Hf O Hf O O O O O O O O O O Hf O O O O Hf Hf Hf Hf O O O O Hf O Hf O O Hf O O Ta O O O Ta O O O O O O Ta Ta O O O O O O O Ta Ta O O O O O O O O O Zr Zr Zr Zr O O Zr Zr", "tags": "010011110010000101000110111100010010000011101100100010111111000110101101212112222211122112221222111211121121112222121111211121222112122222212111111111111111111111111111111111111111111", "positions_angstrom": [[7.958, 3.794, 7.742], [6.308, 8.912, 10.16], [5.118, 6.359, 5.442], [9.864, 5.05, 6.191], [3.093, 9.29, 9.715], [0.795, 3.003, 9.896], [4.403, 3.669, 10.404], [6.809, 0.781, 11.584], [9.252, 0.925, 7.893], [0.346, 1.408, 5.76], [9.229, 4.611, 13.417], [6.62, 9.999, 7.756], [1.799, 3.466, 8.704], [5.679, 4.941, 7.531], [5.818, 0.955, 5.583], [10.268, 1.059, 13.342], [1.825, 1.175, 6.438], [6.357, 9.696, 11.58], [1.164, 7.209, 6.649], [4.845, 2.131, 6.134], [5.746, 4.946, 5.898], [5.92, 3.716, 9.77], [7.546, 3.458, 11.81], [1.703, 10.051, 6.443], [0.146, 1.688, 10.539], [2.658, 10.146, 11.016], [8.426, 7.543, 12.16], [7.593, 6.137, 12.082], [5.318, 7.782, 7.771], [0.31, 5.913, 7.223], [3.46, 8.271, 6.097], [3.801, 5.122, 10.855], [8.858, 8.914, 8.922], [5.643, 9.071, 8.705], [3.609, 7.875, 10.324], [2.117, 8.838, 8.522], [7.311, 4.863, 5.433], [4.976, 3.59, 5.382], [1.847, 2.175, 7.726], [2.095, 8.552, 6.924], [10.078, 6.416, 9.94], [0.633, 1.554, 12.066], [9.007, 1.726, 10.563], [9.296, 1.217, 6.264], [9.41, 7.499, 13.486], [3.321, 3.434, 9.218], [4.357, 10.012, 9.023], [9.771, 6.56, 8.248], [9.424, 7.553, 10.899], [6.4, 3.652, 8.215], [5.002, 7.804, 6.171], [8.697, 2.614, 5.688], [1.197, 6.453, 10.266], [8.28, 0.032, 5.714], [4.368, 2.679, 11.674], [8.782, 1.707, 13.207], [4.394, 6.623, 12.702], [9.574, 10.244, 8.906], [7.962, 1.894, 11.809], [7.904, 9.46, 20.739], [6.719, 10.214, 6.118], [3.318, 1.574, 5.86], [5.481, 2.404, 7.644], [9.942, 9.981, 13.263], [9.815, 8.806, 14.334], [8.514, 4.124, 6.245], [0.36, 0.276, 9.736], [6.064, 8.851, 5.494], [8.479, 4.777, 11.944], [7.534, 8.874, 12.323], [1.253, 4.799, 7.955], [3.296, 9.783, 12.503], [7.245, 2.322, 23.357], [9.974, 9.419, 20.983], [8.71, 2.32, 24.75], [3.676, 7.601, 18.011], [6.646, 2.196, 19.958], [1.992, 5.823, 23.36], [1.993, 9.327, 23.357], [1.995, 2.326, 23.367], [9.968, 9.336, 23.159], [4.756, 7.576, 25.116], [3.327, 5.456, 19.419], [3.44, 9.852, 19.734], [5.879, 9.094, 19.302], [7.562, 4.068, 25.179], [4.72, 9.337, 23.161], [9.724, 2.014, 17.824], [8.758, 3.473, 18.734], [4.755, 4.074, 25.127], [6.132, 7.571, 23.65], [8.715, 5.82, 24.749], [6.008, 4.171, 21.378], [2.318, 7.575, 25.169], [9.971, 2.324, 23.168], [6.126, 0.573, 23.649], [4.856, 2.417, 21.11], [3.426, 7.522, 20.974], [5.897, 6.033, 19.333], [0.876, 0.576, 23.652], [0.838, 0.415, 21.403], [4.718, 9.135, 21.045], [9.955, 8.94, 17.805], [7.568, 7.571, 25.175], [4.561, 5.838, 21.052], [7.125, 0.369, 19.218], [8.715, 9.324, 24.746], [1.848, 0.634, 19.59], [5.518, 0.512, 21.471], [0.904, 9.264, 19.398], [3.465, 5.823, 24.746], [7.242, 9.322, 23.36], [3.463, 2.324, 24.754], [10.002, 4.075, 25.123], [8.851, 8.924, 15.641], [2.311, 0.573, 25.178], [8.194, 5.69, 20.443], [3.484, 4.096, 21.438], [11.107, 7.627, 21.554], [11.171, 4.209, 21.484], [10.002, 0.572, 25.124], [6.716, 7.309, 14.258], [3.21, 2.084, 20.055], [10.113, 5.94, 20.988], [7.559, 0.573, 25.175], [0.84, 7.632, 17.533], [4.753, 0.576, 25.123], [2.314, 4.077, 25.181], [0.88, 7.576, 23.647], [1.995, 3.929, 20.032], [7.401, 7.621, 19.835], [0.879, 4.072, 23.655], [9.461, 7.745, 19.784], [9.969, 5.826, 23.163], [10.007, 7.577, 25.116], [4.722, 5.82, 23.163], [3.464, 9.327, 24.744], [4.72, 2.328, 23.168], [6.127, 4.069, 23.654], [0.892, 5.674, 19.463], [7.244, 5.819, 23.364], [7.107, 4.168, 19.506], [6.005, 7.504, 21.504], [2.872, 1.946, 15.748], [1.964, 0.3, 15.803], [5.487, 1.759, 14.95], [5.81, 3.88, 17.889], [5.84, 6.336, 16.358], [1.812, 7.002, 14.453], [3.04, 4.416, 17.085], [2.658, 3.756, 13.923], [5.91, 9.055, 16.391], [0.823, 8.633, 14.951], [2.584, 8.35, 12.904], [9.318, 0.242, 19.177], [7.171, 7.781, 16.052], [2.814, 6.568, 11.409], [5.32, 4.335, 14.141], [5.474, 0.808, 17.936], [0.903, 2.396, 18.974], [8.548, 6.146, 16.076], [0.587, 1.34, 14.673], [3.021, 0.499, 13.546], [3.251, 9.448, 15.778], [5.176, 6.132, 14.258], [9.197, 4.625, 15.325], [1.605, 6.092, 12.87], [7.95, 8.137, 17.898], [7.881, 1.179, 17.4], [2.595, 0.371, 17.667], [0.755, 5.615, 15.26], [7.826, 3.471, 15.748], [10.742, 0.167, 16.933], [9.441, 5.027, 10.638], [4.924, 9.642, 12.328], [4.495, 5.63, 17.68], [1.872, 3.747, 15.69], [4.304, 9.626, 17.612], [2.013, 7.41, 19.186], [3.452, 6.498, 15.219], [10.404, 3.386, 16.363], [4.065, 2.41, 13.655], [6.308, 2.276, 16.599]]}, "run_times": ["melt and quench of 2 cells with the learned potential PET-MAD, 64 runs (183 atoms): 2,191 to 5,471 s each on 4 vCPUs (AMD EPYC, Intel Xeon).", "r²SCAN relaxation, 128 runs (183 atoms): 156 to 1,100 s each on 16 vCPUs (AMD EPYC, Intel Xeon).", "HSE06 single point, 4 runs (183 atoms): 549 to 808 s each on 16 vCPUs (AMD EPYC)."]}